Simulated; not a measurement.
{"title": "The residual resistivity of Ni2Si (δ phase) with F on sites of Ni, 6.2 for each 100 of all its sites, which is 9% of its Ni sites", "composition, at.%": {"Si": 33.3, "Ni": 60.4, "F": 6.2}, "the perfect crystal": "Ni2Si (δ phase), Pnma (62)", "series": ["The residual resistivity of Ni2Si (δ phase) with F on sites of Ni", "The residual resistivity of Ni2Si (δ phase) with defects, about 6 for each 100 of all the crystal's sites", "The residual resistivity of silicides with F on sites of the other element, about 6 for each 100 of all the crystal's sites"], "method": "The Kubo–Greenwood formula, summed by our own script on the levels and velocities of plane-wave PAW DFT in VASP 6.6.1, in r²SCAN, PBEsol and LDA, all on structures that PBEsol relaxed at 520 eV on 2×2×2 k-points. Each method has one self-consistent run on each cell, on 8 other inequivalent k-points, at 400 eV, with a Gaussian smearing of 0.1 eV and the PBE PAW datasets F, Si and Ni. These cells have no spin, since PBEsol, begun with parallel moments, had kept none over 0.15 μB by the end of its relaxation, though its iterations can lose weak ones. A periodic cell conducts perfectly by itself, so each one's conductivity, as a mean over directions, was summed with an added scattering rate η of 0.1 to 0.5 eV (a Lorentzian's half width), and fitted to 1/(ρ + aη) + cη. The result is the cells' mean ρ, and the extrapolation is our own. The atoms are at rest, so it leaves out phonons, as well as grain boundaries, surfaces, spin–orbit coupling and localisation beyond the cell.", "structures found by": "Three supercells of different shapes each had 64 Si and 128 Ni sites. In each, 12 random Ni atoms were replaced by F. Each cell was shaken and relaxed on the learned potential PET-MAD, and PBEsol then relaxed its atoms and its cell. The disorder is frozen in, and wasn't annealed. We didn't calculate whether the crystal would hold so much, or would hold it in this form, so a real film may instead have other defects, clusters or a second phase.", "our tests": "We compared about 680 of our results with about 3 defects for each 100 sites, in PBEsol, with the dilute limit by another method and program, which they needn't match exactly. In hosts with ample carriers, about 530 defects with no spin gave a median of 0.99 times that limit, with four fifths between 0.78 and 1.22 times, and all between 0.3 and 2.5. Another 70 weak scatterers, whose limit is under 5 µΩ·cm, gave 0.8 to 2.3 times, and 34 that were run with spin 0.2 to 1.9. In semimetals and other hosts with few carriers, 46 gave 0.1 to 3.3 times. That leaves out the cases that we call unresolved and ten whose guests lay in another place, and no larger amount was compared. The functionals share these errors, so their spread is no bound on them.", "lab check": "This method narrowly passed its lab check on crystals. r²SCAN (or PBEsol, for three with moments) was off by a factor of 1.32 on average, where our limit for passing is 1.35, against the measured residual resistivities of 21 crystals with 2 to 26% of vacancies or solutes. It gave 0.6 to 1.3 times the measured value, but 3.5 times for one nitride whose perfect crystal is unstable. It put in the right order all ten pairs that differ only in amount, and whose measured values differ by over 20%. None had interstitials or exchanged atoms, and none was of NiAl, TiN, Ru, Mo, Rh or Ir.", "doubts": ["Some of these results are doubtful; see the notes after them."], "results": {"r²SCAN": {"the residual resistivity, in µΩ·cm": 121, "the same from each cell alone, µΩ·cm": [116, 110, 136], "the same from η of 0.2 to 0.6 eV, µΩ·cm": 124, "the same for the perfect crystal, which should give zero, µΩ·cm": 4.5, "states at the Fermi level, per eV and atom": 0.38, "the perfect crystal's states there": 0.47}, "PBEsol": {"the residual resistivity, in µΩ·cm": 117, "the same from each cell alone, µΩ·cm": [112, 107, 131], "the same from η of 0.2 to 0.6 eV, µΩ·cm": 120, "the same for the perfect crystal, which should give zero, µΩ·cm": 4.8, "states at the Fermi level, per eV and atom": 0.4, "the perfect crystal's states there": 0.49}, "LDA": {"the residual resistivity, in µΩ·cm": 115, "the same from each cell alone, µΩ·cm": [110, 105, 129], "the same from η of 0.2 to 0.6 eV, µΩ·cm": 118, "the same for the perfect crystal, which should give zero, µΩ·cm": 4.8, "states at the Fermi level, per eV and atom": 0.4, "the perfect crystal's states there": 0.49}}, "the methods' range, as % of their mean": 5, "the resistivity over the number of defects for each 100 of all the sites, µΩ·cm": {"r²SCAN": 19, "PBEsol": 19, "LDA": 18}, "each element's rough share of the states at the Fermi level within the atoms' spheres, in r²SCAN, %": {"Si": 8, "Ni": 91, "F": 1}, "the relaxed cells, in PBEsol": {"density, g/cm³": 7.01, "the perfect crystal's density, g/cm³": 7.58, "swelling over the perfect crystal with as many sites, % by volume (unsure by 0.5 points or more)": 2.5, "the largest principal strain of any cell against the perfect crystal, at equal volumes, % (unsure by up to 2 points)": 1.7, "rms move of the atoms from their sites, Å": 0.33, "shortest and typical distance from an atom of the first element to the nearest of the second, Å": {"F–F": [2.19, 3.13], "F–Si": [1.65, 1.74], "F–Ni": [2.02, 2.27], "Si–Si": [2.57, 3.07], "Si–Ni": [2.18, 2.26], "Ni–Ni": [2.38, 2.51]}}, "the first cell": {"vectors, Å": [[-10.006, -3.77, -7.001], [-9.995, 3.703, 7.022], [0.046, 11.155, -6.982]], "atoms, Å": [["F", -7.84, 0.98, -2.35], ["F", -8.68, 0.91, -5.85], ["F", -9.1, 6.98, -2.07], ["F", -8.32, 4.58, 1.01], ["F", -5.97, 8.48, -4.53], ["F", -17.54, 6.01, -4.86], ["F", -13.37, -0.29, -4.63], ["F", -14.85, -0.56, -2.99], ["F", -2.09, 6.42, -4.52], ["F", -12.75, 0.55, -6.56], ["F", -11.51, 6.71, -8.12], ["F", -12.85, 4.0, -2.72], ["Si", -11.12, 0.83, 0.82], ["Si", -3.81, 10.18, -7.8], ["Si", -13.46, 12.02, -4.19], ["Si", -11.4, 2.77, 4.27], ["Si", -11.07, 4.64, 0.77], ["Si", -3.91, 2.67, -0.84], ["Si", -13.48, 4.64, 2.69], ["Si", -1.33, 2.79, -2.79], ["Si", -11.1, 8.3, -6.18], ["Si", -13.92, 10.13, -0.71], ["Si", -13.56, 8.3, -4.3], ["Si", -11.51, 10.18, -2.65], ["Si", -6.2, 0.9, -6.17], ["Si", -8.93, 2.81, -0.74], ["Si", -8.39, 0.92, -4.06], ["Si", -6.33, 2.71, -2.65], ["Si", -6.18, 0.81, 0.79], ["Si", -8.87, 13.92, -0.77], ["Si", -8.63, 12.02, -4.28], ["Si", -6.44, 2.65, 4.29], ["Si", -6.08, 4.6, -6.13], ["Si", -8.71, 6.09, -0.6], ["Si", -8.45, 4.77, -4.19], ["Si", -6.45, 6.52, -2.7], ["Si", -5.84, 4.54, 0.78], ["Si", -18.98, 2.76, -0.82], ["Si", -8.4, 4.57, 2.76], ["Si", -16.66, 2.79, -2.62], ["Si", -5.85, 8.3, -6.27], ["Si", -8.8, 10.19, -0.8], ["Si", -8.69, 8.34, -4.33], ["Si", -6.21, 10.19, -2.62], ["Si", -15.89, 4.52, -6.22], ["Si", -8.96, 2.78, -7.79], ["Si", -18.41, 4.65, -4.23], ["Si", -16.32, 6.45, -2.51], ["Si", -16.06, 8.3, -6.13], ["Si", -8.79, 6.53, -7.82], ["Si", -18.47, 8.32, -4.25], ["Si", -6.4, 6.47, -9.68], ["Si", -10.97, -2.86, -6.22], ["Si", -14.01, 10.18, -7.68], ["Si", -3.43, 12.04, -4.37], ["Si", -11.47, -0.85, -2.67], ["Si", -10.97, 8.34, 0.76], ["Si", -3.83, 6.4, -0.74], ["Si", -3.61, 4.6, -4.36], ["Si", -1.5, 6.47, -2.86], ["Si", -11.12, 0.98, -6.27], ["Si", -13.94, 2.72, -0.64], ["Si", -13.26, 1.28, -4.06], ["Si", -11.34, 2.85, -2.6], ["Si", -1.05, 8.38, -6.2], ["Si", -13.94, 6.4, -7.76], ["Si", -3.71, 8.3, -4.23], ["Si", -11.55, 6.44, -9.82], ["Si", -10.98, 4.75, -6.3], ["Si", -13.9, 6.41, -0.83], ["Si", -13.59, 4.63, -4.39], ["Si", -11.49, 6.38, -2.75], ["Si", -16.14, 0.89, 0.9], ["Si", -8.83, 10.2, -7.82], ["Si", -8.69, 8.35, -11.33], ["Si", -6.29, -0.97, -2.67], ["Ni", -10.14, 12.04, -1.4], ["Ni", -14.82, 2.74, 1.51], ["Ni", -12.64, 12.08, -1.96], ["Ni", -12.31, 2.75, 2.07], ["Ni", -10.89, 12.02, -3.87], ["Ni", -4.05, -0.93, -3.09], ["Ni", -13.39, 0.84, 0.53], ["Ni", -1.52, 10.22, -7.46], ["Ni", -10.12, 4.57, 5.47], ["Ni", -4.77, 2.73, -5.6], ["Ni", -2.6, 0.94, -2.14], ["Ni", -12.23, 6.52, 2.05], ["Ni", -10.72, 4.63, 3.01], ["Ni", -4.11, 2.75, -3.11], ["Ni", -13.32, 4.6, 0.43], ["Ni", -1.51, 2.66, -0.55], ["Ni", -10.31, 8.57, -1.43], ["Ni", -14.79, 10.15, -5.44], ["Ni", -12.72, 8.23, -2.06], ["Ni", -12.3, 10.17, -4.92], ["Ni", -10.94, 8.32, -3.91], ["Ni", -14.07, 10.15, -2.98], ["Ni", -13.37, 8.31, -6.56], ["Ni", -11.7, 10.24, -0.35], ["Ni", -5.13, 0.81, -1.49], ["Ni", -9.76, 2.89, -5.58], ["Ni", -7.22, 2.85, -4.78], ["Ni", -5.75, 0.89, -3.98], ["Ni", -9.16, 2.93, -3.12], ["Ni", -6.57, 2.71, -0.4], ["Ni", -15.21, 8.26, -8.32], ["Ni", -9.87, 2.64, 1.49], ["Ni", -7.65, 11.97, -2.06], ["Ni", -7.22, 2.55, 2.15], ["Ni", -5.71, 11.9, -3.91], ["Ni", -9.12, 2.73, 3.91], ["Ni", -8.41, 0.91, 0.41], ["Ni", -16.58, 10.18, -7.39], ["Ni", -5.1, 4.54, -1.42], ["Ni", -9.69, 6.56, -5.52], ["Ni", -7.61, 4.5, -1.92], ["Ni", -7.27, 6.49, -4.91], ["Ni", -5.84, 4.67, -3.86], ["Ni", -8.35, 4.67, -6.56], ["Ni", -6.44, 6.41, -0.43], ["Ni", -15.25, 0.94, -1.21], ["Ni", -9.77, 6.55, 1.41], ["Ni", -17.65, 0.78, -2.0], ["Ni", -7.17, 6.72, 2.04], ["Ni", -16.1, 0.99, -3.99], ["Ni", -9.01, 6.45, 3.88], ["Ni", -16.75, 2.74, -0.31], ["Ni", -5.17, 8.31, -1.55], ["Ni", -9.8, 10.15, -5.6], ["Ni", -7.6, 8.53, -2.21], ["Ni", -7.36, 10.26, -4.87], ["Ni", -9.25, 10.19, -3.07], ["Ni", -8.19, 8.34, -6.57], ["Ni", -6.57, 10.15, -0.35], ["Ni", -15.3, 4.59, -1.26], ["Ni", -9.76, 10.26, 1.34], ["Ni", -17.78, 4.7, -1.93], ["Ni", -15.73, 4.62, -3.79], ["Ni", -9.27, 2.77, -10.03], ["Ni", -8.25, 8.19, 0.3], ["Ni", -6.71, 2.8, -7.31], ["Ni", -15.18, 8.31, -1.37], ["Ni", -9.74, 6.46, -12.55], ["Ni", -7.66, 4.58, -9.09], ["Ni", -17.28, 10.21, -4.87], ["Ni", -15.84, 8.31, -3.87], ["Ni", -9.16, 6.54, -10.05], ["Ni", -18.29, 8.32, -6.56], ["Ni", -6.57, 6.46, -7.39], ["Ni", -10.09, 8.45, -8.35], ["Ni", -4.81, 2.46, 1.32], ["Ni", -12.88, 8.64, -9.16], ["Ni", -11.02, 8.36, -10.87], ["Ni", -3.16, 0.88, 0.34], ["Ni", -11.73, 10.14, -7.4], ["Ni", -10.25, 0.88, -8.48], ["Ni", -4.72, 6.33, -5.55], ["Ni", -2.67, 4.6, -2.17], ["Ni", -10.61, 8.29, 3.04], ["Ni", -4.22, 6.39, -3.0], ["Ni", -13.25, 8.23, 0.41], ["Ni", -11.46, 2.89, -7.56], ["Ni", -10.26, 0.87, -1.35], ["Ni", -14.68, 2.67, -5.42], ["Ni", -12.67, 1.03, -1.89], ["Ni", -12.14, 2.89, -5.13], ["Ni", -10.83, 1.05, -3.9], ["Ni", -14.5, 2.65, -2.84], ["Ni", -11.63, 2.74, -0.33], ["Ni", -10.08, 4.7, -8.49], ["Ni", -4.64, 10.33, -5.64], ["Ni", -12.72, 4.47, -9.15], ["Ni", -2.25, 10.08, -5.02], ["Ni", -10.68, 4.67, -10.89], ["Ni", -3.95, 10.25, -3.04], ["Ni", -3.42, 8.32, -6.51], ["Ni", -10.22, 4.57, -1.45], ["Ni", -14.72, 6.46, -5.58], ["Ni", -12.21, 6.42, -5.03], ["Ni", -10.69, 4.69, -4.01], ["Ni", -14.14, 6.47, -3.11], ["Ni", -13.3, 4.53, -6.64], ["Ni", -11.6, 6.47, -0.46], ["Ni", -5.12, 8.31, -8.48], ["Ni", -9.92, -0.97, -5.61], ["Ni", -7.65, 8.42, -9.14], ["Ni", -7.26, -1.06, -4.74], ["Ni", -15.69, 11.97, -3.86], ["Ni", -9.32, -0.99, -3.16], ["Ni", -18.4, 0.9, 0.43], ["Ni", -6.57, 10.12, -7.38]]}, "notes_on_the_results": {"doubts": ["In the relaxation up to 15 of a cell's atoms on sites moved by over 0.6 Å, so many of its defects may have changed their form, and the name says only how they began."]}, "run_times": ["relaxations with the learned potential PET-MAD, and not DFT, 4 runs (192 atoms): 109 to 120 s each on 4 vCPUs (AMD EPYC).", "PBEsol test for moments, in VASP, 4 runs (192 atoms): 1,002 to 2,303 s each on 32 vCPUs (AMD EPYC, Intel Xeon).", "PBEsol relaxation, in VASP, 8 runs (192 atoms): 1,174 to 7,851 s each on 32 vCPUs (AMD EPYC, Intel Xeon).", "r²SCAN single point with optical matrix elements, in VASP, 6 runs (192 atoms): 1,732 to 2,401 s each on 32 vCPUs (AMD EPYC, Intel Xeon).", "PBEsol single point with optical matrix elements, in VASP, 6 runs (192 atoms): 1,076 to 2,034 s each on 32 vCPUs (AMD EPYC, Intel Xeon).", "LDA single point with optical matrix elements, in VASP, 6 runs (192 atoms): 1,138 to 2,476 s each on 32 vCPUs (AMD EPYC)."]}